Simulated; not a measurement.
{"formula": "Ti5Rh4Ir", "space_group": "P4/mmm", "property": "Mössbauer parameters", "of": {"nucleus": "193Ir"}, "method": {"name": "r²SCAN", "program": "dft", "known_error": "These runs use the DFT code's usual PAW data, as the ground state did."}, "notes": ["The hyperfine field rests on the calculated magnetic order, leaves out its orbital and dipolar parts, which can be as large, and isn't given as a value. It has hardly been tested at this nucleus, and may be several times off.", "Spin–orbit coupling is left out, which can move the gradients at and beside Ir. In our tests it moved some heavy elements' by next to nothing, and Bi's in Bi₂Se₃ by over half.", "The gradients are those of the magnetic state, whose order, uneven filling of the orbitals or slight distortion can give a site a gradient or an asymmetry that the structure's symmetry forbids."], "caution": "The crystal's structure or ground state is in some doubt; see the notes after the results.", "structure": {"cell": {"a": 2.941, "c": 17.082}, "sites": [["Ti", "1a", 0, 0, 0], ["Ti", "2g", 0, 0, 0.1995], ["Ti", "2g", 0, 0, 0.3995], ["Rh", "2h", 0.5, 0.5, 0.095], ["Rh", "2h", 0.5, 0.5, 0.3028], ["Ir", "1d", 0.5, 0.5, 0.5]], "relaxed_in": "r²SCAN", "starting_structure": "a calculated one from the Alexandria database"}, "values": {"sites": {"Ir": {"isomer_shift_mm_per_s": 1.36, "quadrupole_splitting_mm_per_s": -0.26, "Vzz_1e21_V_per_m2": -1.68, "asymmetry": 0, "Vzz_axis": "along c", "contact_hyperfine_field_T": null}}}, "ground_state": {"method": "r²SCAN", "program": "dft", "energy_above_hull_meV_per_atom": 24, "magnetic_order": "ferromagnetic", "kind_of_order_is_decided_in_this_method": false}, "notes_on_the_results": {"notes": ["The parameters are for atoms at rest. Velocities are for the γ ray of 73 keV. The splitting has the sign of eQVzz, for the ground level's tabulated quadrupole moment Q of +751 mb (Stone, IAEA, INDC(NDS)-0833, 2021).", "At Ir the calculation gives a contact hyperfine field of +2.3 T, counted as positive along the crystal's net spin moment.", "By Löwdin's projections in the DFT code, Ir's d orbitals hold 7.98 electrons, and dxy + dx²−y² − (dxz + dyz)/2 − dz² is −0.07, with z along the axis of Vzz. These counts move charge from anions to cations, so they compare only between sites with like neighbours, and to about 0.03 electron. A positive imbalance makes Vzz more positive, but uneven p orbitals, which aren't counted, often outweigh it.", "The isomer shift is against Ir metal, from the density at the nucleus by a straight line that is fitted to the measured shifts of 7 sites. So few sites make the known error itself unsure, and five of them are complex ions, which we calculated in salts of our own choice.", "The remaining notes are on the crystal's structure and ground state.", "The magnetic order is undecided, since the lowest states are too close to rank with confidence. DFT often gives a metal weak moments that the real one lacks, so this one's may not be real."]}, "run_times": {"this_property": ["r²SCAN single point with electric field gradients (10 atoms, 2,646 k-points, spin-polarised): 55 s on 16 vCPUs (Intel Xeon).", "r²SCAN single point with electric field gradients on a coarser k-mesh as a check (10 atoms, 1,350 k-points, spin-polarised): 3.4 min on 4 vCPUs (Intel Xeon).", "r²SCAN single point (10 atoms, 576 k-points, spin-polarised): 2.4 min on 4 vCPUs (AMD EPYC).", "Together these used 38 vCPU-minutes."]}}